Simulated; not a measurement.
{"material": "amorphous Hf₀.₈Ti₀.₂O₂ on 4H-SiC", "family": "amorphous insulators on GaN and silicon carbide", "design": {"channel": "4H-SiC", "host": "Hf", "guest": "Ti", "share": 0.2, "nitrogen": 0}, "what": "one periodic stack of amorphous Hf₀.₈Ti₀.₂O₂ and 4H-SiC(0001), with two interfaces", "formula": "Hf24Ti6C120H24O72Si120", "method": "Quenched from the melt with the learned potential PET-MAD, and partly relaxed in r²SCAN with the channel's inner planes held. The barriers use this stack's line-up, HSE06 edges for the channel, and dielectric-dependent PBE0 edges for the vibrating glass. The channel is two mirrored halves, whose backs are capped with hydrogen and face each other across a gap.", "check_against_measurements": {"summary": "Barriers for holes were compared with 18 photoemission values from three groups, mostly of simple oxides on GaN. A change of insulator within one group's values was 0.63 eV off, against 1.03 eV for predicting no change, but among the metal oxides alone it was hardly better than predicting no change. Barriers for electrons failed the same check (1.6 eV off, no better than no change), and oxynitrides, the interface's own dipole and the other properties are unchecked.", "properties": {"barrier for holes": {"bar": "missed, with an error in a change of 0.63 eV, where 0.5 was allowed and predicting no change gives 1.03", "least_change_taken_as_resolved": "0.65 eV"}}, "failed": {"barrier for electrons": "an error in a change of 1.63 eV, against a bar of 0.50 and 1.60 for predicting no change"}}, "known_limit": "Against 12 measured cases on GaN and SiC, ten of this method's conduction edges were within about 0.8 eV, as often high as low. MgO's was about 3 eV too low, and that of an oxide of Al and Ti 1.5 eV too high. So a change in the barrier for electrons between insulators was no better than predicting none.", "caveats": ["By our own rule, a cell is partly crystallised if its cations' strongest Bragg peak is over half a perfect crystal's. Glassy ones have 0.15 to 0.4 of it, and some lie between.", "The hybrid's gaps of these glasses can miss those of real films by about 2 eV either way. Silica's is 9.9 eV against a measured 8.9 (Afanas'ev and Stesmans, 2000), and MgO's barriers on GaN are 2.3 eV for holes and 0.1 for electrons, against a measured 1.2 and 2.8 (Supardan and colleagues, 2019)."], "against_photoemission": "This very pair wasn't compared. In the check's HfO₂ on 4H-SiC, the insulator's conduction edge over the channel's valence edge is 0.23 eV above one group's measured value, and the barrier for holes is 0.57 eV above one group's measured value. This design may miss by another amount.", "quench_ps": 13.8, "partly_crystallised": false, "strongest_bragg_peak_of_the_cations": 0.28, "barriers_ev": {"electrons": 0.425, "holes": 2.03}, "r2scan_gap_at_one_k_point_ev": 2.189, "largest_force_left_ev_angstrom": 0.364, "structure_from_learned_potential": {"lattice_angstrom": [[9.228, 5.328, 0.0], [-9.228, 5.328, 0.0], [0.0, 0.0, 43.457]], "sites_fractional": [["Si", 0.9987, 0.4971, 0.6294], ["Si", 0.1639, 0.83, 0.6312], ["Si", 0.0033, 0.9998, 0.6343], ["Si", 0.1659, 0.333, 0.6284], ["Si", 0.3304, 0.6633, 0.6299], ["Si", 0.3321, 0.1646, 0.6328], ["Si", 0.4989, 0.4995, 0.6305], ["Si", 0.6625, 0.8343, 0.6338], ["Si", 0.4994, 0.0014, 0.632], ["Si", 0.6648, 0.3313, 0.629], ["Si", 0.8349, 0.6663, 0.631], ["Si", 0.8336, 0.1669, 0.6304], ["C", 0.1653, 0.6654, 0.6157], ["C", 0.3317, 0.9987, 0.6175], ["C", 0.1667, 0.1639, 0.6172], ["C", 0.3344, 0.4999, 0.6152], ["C", 0.4985, 0.8341, 0.6173], ["C", 0.4966, 0.3307, 0.6164], ["C", 0.667, 0.6688, 0.6177], ["C", 0.8339, 0.9973, 0.6183], ["C", 0.6651, 0.1652, 0.6159], ["C", 0.8316, 0.4987, 0.6157], ["C", 0.9995, 0.8334, 0.6171], ["C", 0.9985, 0.3319, 0.6151], ["Si", 0.1666, 0.6668, 0.5726], ["Si", 0.3331, 0.9999, 0.5734], ["Si", 0.1665, 0.1653, 0.5733], ["Si", 0.3339, 0.5002, 0.5723], ["Si", 0.5001, 0.8339, 0.5733], ["Si", 0.4986, 0.3324, 0.5728], ["Si", 0.6669, 0.6678, 0.5735], ["Si", 0.8336, 0.9988, 0.5739], ["Si", 0.6661, 0.166, 0.5727], ["Si", 0.833, 0.4999, 0.5725], ["Si", 0.9997, 0.8337, 0.5733], ["Si", 0.9994, 0.3329, 0.5722], ["C", 0.1667, 0.5, 0.5583], ["C", 0.3333, 0.8333, 0.5583], ["C", 0.1667, 1.0, 0.5583], ["C", 0.3333, 0.3333, 0.5583], ["C", 0.5, 0.6667, 0.5583], ["C", 0.5, 0.1667, 0.5583], ["C", 0.6667, 0.5, 0.5583], ["C", 0.8333, 0.8333, 0.5583], ["C", 0.6667, 1.0, 0.5583], ["C", 0.8333, 0.3333, 0.5583], ["C", 0.0, 0.6667, 0.5583], ["C", 0.0, 0.1667, 0.5583], ["Si", 0.1667, 0.5, 0.5147], ["Si", 0.3333, 0.8333, 0.5147], ["Si", 0.1667, 1.0, 0.5147], ["Si", 0.3333, 0.3333, 0.5147], ["Si", 0.5, 0.6667, 0.5147], ["Si", 0.5, 0.1667, 0.5147], ["Si", 0.6667, 0.5, 0.5147], ["Si", 0.8333, 0.8333, 0.5147], ["Si", 0.6667, 1.0, 0.5147], ["Si", 0.8333, 0.3333, 0.5147], ["Si", 0.0, 0.6667, 0.5147], ["Si", 0.0, 0.1667, 0.5147], ["C", 0.1667, 0.6667, 0.5002], ["C", 0.3333, 0.0, 0.5002], ["C", 0.1667, 0.1667, 0.5002], ["C", 0.3333, 0.5, 0.5002], ["C", 0.5, 0.8333, 0.5002], ["C", 0.5, 0.3333, 0.5002], ["C", 0.6667, 0.6667, 0.5002], ["C", 0.8333, 0.0, 0.5002], ["C", 0.6667, 0.1667, 0.5002], ["C", 0.8333, 0.5, 0.5002], ["C", 0.0, 0.8333, 0.5002], ["C", 0.0, 0.3333, 0.5002], ["Si", 0.1667, 0.6667, 0.4568], ["Si", 0.3333, 0.0, 0.4568], ["Si", 0.1667, 0.1667, 0.4568], ["Si", 0.3333, 0.5, 0.4568], ["Si", 0.5, 0.8333, 0.4568], ["Si", 0.5, 0.3333, 0.4568], ["Si", 0.6667, 0.6667, 0.4568], ["Si", 0.8333, 0.0, 0.4568], ["Si", 0.6667, 0.1667, 0.4568], ["Si", 0.8333, 0.5, 0.4568], ["Si", 0.0, 0.8333, 0.4568], ["Si", 0.0, 0.3333, 0.4568], ["C", 1.0, 0.5, 0.4424], ["C", 0.1667, 0.8333, 0.4424], ["C", 0.0, 0.0, 0.4424], ["C", 0.1667, 0.3333, 0.4424], ["C", 0.3333, 0.6667, 0.4424], ["C", 0.3333, 0.1667, 0.4424], ["C", 0.5, 0.5, 0.4424], ["C", 0.6667, 0.8333, 0.4424], ["C", 0.5, 1.0, 0.4424], ["C", 0.6667, 0.3333, 0.4424], ["C", 0.8333, 0.6667, 0.4424], ["C", 0.8333, 0.1667, 0.4424], ["Si", 1.0, 0.5, 0.3989], ["Si", 0.1667, 0.8333, 0.3989], ["Si", 0.0, 0.0, 0.3989], ["Si", 0.1667, 0.3333, 0.3989], ["Si", 0.3333, 0.6667, 0.3989], ["Si", 0.3333, 0.1667, 0.3989], ["Si", 0.5, 0.5, 0.3989], ["Si", 0.6667, 0.8333, 0.3989], ["Si", 0.5, 1.0, 0.3989], ["Si", 0.6667, 0.3333, 0.3989], ["Si", 0.8333, 0.6667, 0.3989], ["Si", 0.8333, 0.1667, 0.3989], ["C", 0.1667, 0.6667, 0.3843], ["C", 0.3333, 0.0, 0.3843], ["C", 0.1667, 0.1667, 0.3843], ["C", 0.3333, 0.5, 0.3843], ["C", 0.5, 0.8333, 0.3843], ["C", 0.5, 0.3333, 0.3843], ["C", 0.6667, 0.6667, 0.3843], ["C", 0.8333, 0.0, 0.3843], ["C", 0.6667, 0.1667, 0.3843], ["C", 0.8333, 0.5, 0.3843], ["C", 0.0, 0.8333, 0.3843], ["C", 0.0, 0.3333, 0.3843], ["H", 0.1667, 0.6667, 0.3597], ["H", 0.3333, 0.0, 0.3597], ["H", 0.1667, 0.1667, 0.3597], ["H", 0.3333, 0.5, 0.3597], ["H", 0.5, 0.8333, 0.3597], ["H", 0.5, 0.3333, 0.3597], ["H", 0.6667, 0.6667, 0.3597], ["H", 0.8333, 0.0, 0.3597], ["H", 0.6667, 0.1667, 0.3597], ["H", 0.8333, 0.5, 0.3597], ["H", 0.0, 0.8333, 0.3597], ["H", 0.0, 0.3333, 0.3597], ["Si", 0.999, 0.5046, 0.0009], ["Si", 0.1623, 0.8362, 0.9992], ["Si", 0.9994, 0.0043, 0.9991], ["Si", 0.1632, 0.3384, 0.9978], ["Si", 0.333, 0.6692, 0.002], ["Si", 0.3316, 0.1675, 0.9993], ["Si", 0.5021, 0.5051, 0.9985], ["Si", 0.665, 0.8384, 0.0006], ["Si", 0.4951, 0.9983, 0.0009], ["Si", 0.6617, 0.3317, 0.999], ["Si", 0.8318, 0.6712, 0.0018], ["Si", 0.834, 0.1745, 0.9983], ["C", 0.1653, 0.671, 0.0144], ["C", 0.3296, 0.0005, 0.0144], ["C", 0.1662, 0.1715, 0.0131], ["C", 0.333, 0.5009, 0.0134], ["C", 0.4992, 0.8358, 0.0156], ["C", 0.4977, 0.3357, 0.0134], ["C", 0.6656, 0.6709, 0.0148], ["C", 0.8333, 0.0057, 0.0131], ["C", 0.6641, 0.1666, 0.0138], ["C", 0.8297, 0.501, 0.0139], ["C", 0.9987, 0.8373, 0.0148], ["C", 0.9992, 0.3381, 0.0145], ["Si", 0.1663, 0.6676, 0.058], ["Si", 0.3324, 1.0, 0.0579], ["Si", 0.1667, 0.1679, 0.0572], ["Si", 0.3332, 0.4993, 0.0574], ["Si", 0.5002, 0.834, 0.0585], ["Si", 0.4994, 0.3338, 0.0573], ["Si", 0.6663, 0.6673, 0.0581], ["Si", 0.8336, 0.0014, 0.0573], ["Si", 0.6665, 0.1667, 0.0575], ["Si", 0.8324, 0.4996, 0.0578], ["Si", 0.0001, 0.8344, 0.058], ["Si", 1.0, 0.3339, 0.0577], ["C", 0.1667, 0.5, 0.0723], ["C", 0.3333, 0.8333, 0.0723], ["C", 0.1667, 1.0, 0.0723], ["C", 0.3333, 0.3333, 0.0723], ["C", 0.5, 0.6667, 0.0723], ["C", 0.5, 0.1667, 0.0723], ["C", 0.6667, 0.5, 0.0723], ["C", 0.8333, 0.8333, 0.0723], ["C", 0.6667, 1.0, 0.0723], ["C", 0.8333, 0.3333, 0.0723], ["C", 0.0, 0.6667, 0.0723], ["C", 0.0, 0.1667, 0.0723], ["Si", 0.1667, 0.5, 0.1159], ["Si", 0.3333, 0.8333, 0.1159], ["Si", 0.1667, 1.0, 0.1159], ["Si", 0.3333, 0.3333, 0.1159], ["Si", 0.5, 0.6667, 0.1159], ["Si", 0.5, 0.1667, 0.1159], ["Si", 0.6667, 0.5, 0.1159], ["Si", 0.8333, 0.8333, 0.1159], ["Si", 0.6667, 1.0, 0.1159], ["Si", 0.8333, 0.3333, 0.1159], ["Si", 0.0, 0.6667, 0.1159], ["Si", 0.0, 0.1667, 0.1159], ["C", 0.1667, 0.6667, 0.1304], ["C", 0.3333, 0.0, 0.1304], ["C", 0.1667, 0.1667, 0.1304], ["C", 0.3333, 0.5, 0.1304], ["C", 0.5, 0.8333, 0.1304], ["C", 0.5, 0.3333, 0.1304], ["C", 0.6667, 0.6667, 0.1304], ["C", 0.8333, 0.0, 0.1304], ["C", 0.6667, 0.1667, 0.1304], ["C", 0.8333, 0.5, 0.1304], ["C", 0.0, 0.8333, 0.1304], ["C", 0.0, 0.3333, 0.1304], ["Si", 0.1667, 0.6667, 0.1738], ["Si", 0.3333, 0.0, 0.1738], ["Si", 0.1667, 0.1667, 0.1738], ["Si", 0.3333, 0.5, 0.1738], ["Si", 0.5, 0.8333, 0.1738], ["Si", 0.5, 0.3333, 0.1738], ["Si", 0.6667, 0.6667, 0.1738], ["Si", 0.8333, 0.0, 0.1738], ["Si", 0.6667, 0.1667, 0.1738], ["Si", 0.8333, 0.5, 0.1738], ["Si", 0.0, 0.8333, 0.1738], ["Si", 0.0, 0.3333, 0.1738], ["C", 1.0, 0.5, 0.1882], ["C", 0.1667, 0.8333, 0.1882], ["C", 0.0, 0.0, 0.1882], ["C", 0.1667, 0.3333, 0.1882], ["C", 0.3333, 0.6667, 0.1882], ["C", 0.3333, 0.1667, 0.1882], ["C", 0.5, 0.5, 0.1882], ["C", 0.6667, 0.8333, 0.1882], ["C", 0.5, 1.0, 0.1882], ["C", 0.6667, 0.3333, 0.1882], ["C", 0.8333, 0.6667, 0.1882], ["C", 0.8333, 0.1667, 0.1882], ["Si", 1.0, 0.5, 0.2318], ["Si", 0.1667, 0.8333, 0.2318], ["Si", 0.0, 0.0, 0.2318], ["Si", 0.1667, 0.3333, 0.2318], ["Si", 0.3333, 0.6667, 0.2318], ["Si", 0.3333, 0.1667, 0.2318], ["Si", 0.5, 0.5, 0.2318], ["Si", 0.6667, 0.8333, 0.2318], ["Si", 0.5, 1.0, 0.2318], ["Si", 0.6667, 0.3333, 0.2318], ["Si", 0.8333, 0.6667, 0.2318], ["Si", 0.8333, 0.1667, 0.2318], ["C", 0.1667, 0.6667, 0.2463], ["C", 0.3333, 0.0, 0.2463], ["C", 0.1667, 0.1667, 0.2463], ["C", 0.3333, 0.5, 0.2463], ["C", 0.5, 0.8333, 0.2463], ["C", 0.5, 0.3333, 0.2463], ["C", 0.6667, 0.6667, 0.2463], ["C", 0.8333, 0.0, 0.2463], ["C", 0.6667, 0.1667, 0.2463], ["C", 0.8333, 0.5, 0.2463], ["C", 0.0, 0.8333, 0.2463], ["C", 0.0, 0.3333, 0.2463], ["H", 0.1667, 0.6667, 0.2709], ["H", 0.3333, 0.0, 0.2709], ["H", 0.1667, 0.1667, 0.2709], ["H", 0.3333, 0.5, 0.2709], ["H", 0.5, 0.8333, 0.2709], ["H", 0.5, 0.3333, 0.2709], ["H", 0.6667, 0.6667, 0.2709], ["H", 0.8333, 0.0, 0.2709], ["H", 0.6667, 0.1667, 0.2709], ["H", 0.8333, 0.5, 0.2709], ["H", 0.0, 0.8333, 0.2709], ["H", 0.0, 0.3333, 0.2709], ["O", 0.6566, 0.1708, 0.7188], ["O", 0.0931, 0.8415, 0.903], ["Hf", 0.6091, 0.4671, 0.8119], ["Hf", 0.0512, 0.9987, 0.802], ["O", 0.8162, 0.0601, 0.8509], ["Hf", 0.8157, 0.7462, 0.8653], ["O", 0.1471, 0.3479, 0.9605], ["O", 0.9514, 0.5014, 0.9052], ["O", 0.3055, 0.5584, 0.8346], ["O", 0.329, 0.0202, 0.8521], ["O", 0.7429, 0.4889, 0.7773], ["O", 0.884, 0.0686, 0.7258], ["O", 0.8442, 0.5454, 0.723], ["O", 0.8277, 0.1658, 0.6672], ["Ti", 0.4823, 0.1451, 0.6989], ["O", 0.9994, 0.5166, 0.9623], ["O", 0.6444, 0.8419, 0.672], ["O", 0.0764, 0.4011, 0.7222], ["O", 0.8991, 0.8, 0.7829], ["O", 0.8333, 0.2661, 0.7691], ["Ti", 0.4243, 0.7333, 0.7044], ["Hf", 0.529, 0.1614, 0.9306], ["O", 0.121, 0.1399, 0.8968], ["Hf", 0.2461, 0.8344, 0.7576], ["Hf", 0.6719, 0.6907, 0.9353], ["O", 0.9812, 0.8759, 0.8417], ["O", 0.1439, 0.4083, 0.8936], ["O", 0.1471, 0.1729, 0.8375], ["Hf", 0.3149, 0.2116, 0.8666], ["O", 0.434, 0.8094, 0.8585], ["Hf", 0.9771, 0.6654, 0.9318], ["O", 0.331, 0.1497, 0.9614], ["O", 0.1507, 0.8192, 0.6689], ["O", 0.4805, 0.9837, 0.9627], ["O", 0.6533, 0.331, 0.6673], ["Hf", 0.7199, 0.0287, 0.7009], ["Hf", 0.0333, 0.228, 0.7525], ["O", 0.325, 0.6513, 0.6672], ["O", 0.6561, 0.8352, 0.9625], ["O", 0.7829, 0.8677, 0.9003], ["Ti", 0.2282, 0.4203, 0.7023], ["O", 0.6398, 0.2936, 0.8968], ["Hf", 0.4841, 0.7405, 0.8151], ["Hf", 0.791, 0.1561, 0.81], ["O", 0.6426, 0.7597, 0.8493], ["O", 0.5515, 0.3283, 0.7223], ["Hf", 0.6625, 0.4894, 0.6924], ["O", 0.5077, 0.7072, 0.9104], ["Hf", 0.3374, 0.5644, 0.8804], ["O", 0.0607, 0.8131, 0.7322], ["O", 0.1044, 0.0685, 0.7575], ["O", 0.5508, 0.99, 0.9091], ["Hf", 0.9951, 0.3554, 0.9329], ["Hf", 0.805, 0.374, 0.8706], ["Hf", 0.4603, 0.0894, 0.8146], ["O", 0.2745, 0.7244, 0.9087], ["Ti", 0.9075, 0.6645, 0.762], ["O", 0.4025, 0.4211, 0.8775], ["Hf", 0.1459, 0.0431, 0.7111], ["O", 0.7518, 0.5366, 0.8473], ["O", 0.1438, 0.8335, 0.9609], ["O", 0.1297, 0.3917, 0.7835], ["O", 0.3382, 0.1556, 0.6717], ["O", 0.1685, 0.3395, 0.6651], ["O", 0.2625, 0.9741, 0.7917], ["O", 0.3516, 0.1198, 0.906], ["O", 0.5054, 0.0165, 0.6703], ["O", 0.5813, 0.9762, 0.8079], ["Hf", 0.2375, 0.8217, 0.8715], ["O", 0.526, 0.5262, 0.961], ["O", 0.6748, 0.231, 0.8355], ["O", 0.0109, 0.0068, 0.9615], ["O", 0.5448, 0.6003, 0.7998], ["O", 0.3291, 0.0236, 0.7243], ["O", 0.3413, 0.6823, 0.9646], ["O", 0.6466, 0.3138, 0.9618], ["O", 0.2411, 0.7147, 0.7197], ["O", 0.0005, 0.5031, 0.6667], ["O", 0.8679, 0.2318, 0.8961], ["O", 0.3219, 0.7303, 0.7881], ["Hf", 0.1337, 0.5411, 0.8086], ["Ti", 0.6968, 0.3073, 0.7511], ["O", 0.8462, 0.2006, 0.961], ["O", 0.8391, 0.6525, 0.6691], ["O", 0.1163, 0.6634, 0.846], ["Hf", 0.0165, 0.2178, 0.8671], ["Hf", 0.0465, 0.6531, 0.6973], ["Hf", 0.6514, 0.9221, 0.8786], ["O", 0.9629, 0.3474, 0.8369], ["O", 0.544, 0.884, 0.7274], ["O", 0.7988, 0.6408, 0.9069], ["O", 0.06, 0.6514, 0.7777], ["Hf", 0.1585, 0.0298, 0.9307], ["O", 0.0251, 0.0025, 0.6721], ["O", 0.8335, 0.6784, 0.9633], ["O", 0.5106, 0.5004, 0.6682], ["Ti", 0.4335, 0.8114, 0.9347], ["O", 0.404, 0.572, 0.7198], ["O", 0.2054, 0.2532, 0.7198], ["O", 0.5544, 0.2089, 0.7768], ["O", 0.9304, 0.0941, 0.7939], ["O", 0.4465, 0.2756, 0.8268]]}, "structure_after_r2scan": {"lattice_angstrom": [[9.228, 5.328, 0.0], [-9.228, 5.328, 0.0], [0.0, 0.0, 43.457]], "sites_fractional": [["Si", 0.0007, 0.4968, 0.6292], ["Si", 0.1663, 0.8318, 0.6308], ["Si", 0.0042, 0.9987, 0.6329], ["Si", 0.1685, 0.3328, 0.6288], ["Si", 0.332, 0.6642, 0.628], ["Si", 0.3338, 0.1636, 0.632], ["Si", 0.5021, 0.4987, 0.6306], ["Si", 0.662, 0.832, 0.6337], ["Si", 0.5027, 0.0023, 0.6316], ["Si", 0.6669, 0.3312, 0.629], ["Si", 0.8376, 0.6658, 0.6308], ["Si", 0.8354, 0.1655, 0.631], ["C", 0.1661, 0.6662, 0.6154], ["C", 0.3342, 0.9984, 0.6172], ["C", 0.1684, 0.1644, 0.6168], ["C", 0.3365, 0.4993, 0.6152], ["C", 0.5006, 0.8346, 0.6168], ["C", 0.4986, 0.3302, 0.6164], ["C", 0.669, 0.6685, 0.618], ["C", 0.8337, 0.996, 0.6185], ["C", 0.6685, 0.1659, 0.6161], ["C", 0.8334, 0.4983, 0.6157], ["C", 0.0011, 0.8326, 0.6165], ["C", 0.0004, 0.3309, 0.6156], ["Si", 0.1663, 0.6669, 0.5724], ["Si", 0.3335, 0.9997, 0.5732], ["Si", 0.167, 0.1657, 0.5731], ["Si", 0.3342, 0.4996, 0.5722], ["Si", 0.5007, 0.8342, 0.573], ["Si", 0.4989, 0.3323, 0.5728], ["Si", 0.6674, 0.6679, 0.5735], ["Si", 0.8333, 0.9985, 0.5738], ["Si", 0.6669, 0.1664, 0.5727], ["Si", 0.8332, 0.4997, 0.5724], ["Si", 0.9999, 0.8333, 0.573], ["Si", 0.9996, 0.3326, 0.5725], ["C", 0.1667, 0.5, 0.5583], ["C", 0.3333, 0.8333, 0.5583], ["C", 0.1667, 1.0, 0.5583], ["C", 0.3333, 0.3333, 0.5583], ["C", 0.5, 0.6667, 0.5583], ["C", 0.5, 0.1667, 0.5583], ["C", 0.6667, 0.5, 0.5583], ["C", 0.8333, 0.8333, 0.5583], ["C", 0.6667, 1.0, 0.5583], ["C", 0.8333, 0.3333, 0.5583], ["C", 0.0, 0.6667, 0.5583], ["C", 0.0, 0.1667, 0.5583], ["Si", 0.1667, 0.5, 0.5147], ["Si", 0.3333, 0.8333, 0.5147], ["Si", 0.1667, 1.0, 0.5147], ["Si", 0.3333, 0.3333, 0.5147], ["Si", 0.5, 0.6667, 0.5147], ["Si", 0.5, 0.1667, 0.5147], ["Si", 0.6667, 0.5, 0.5147], ["Si", 0.8333, 0.8333, 0.5147], ["Si", 0.6667, 1.0, 0.5147], ["Si", 0.8333, 0.3333, 0.5147], ["Si", 0.0, 0.6667, 0.5147], ["Si", 0.0, 0.1667, 0.5147], ["C", 0.1667, 0.6667, 0.5002], ["C", 0.3333, 0.0, 0.5002], ["C", 0.1667, 0.1667, 0.5002], ["C", 0.3333, 0.5, 0.5002], ["C", 0.5, 0.8333, 0.5002], ["C", 0.5, 0.3333, 0.5002], ["C", 0.6667, 0.6667, 0.5002], ["C", 0.8333, 0.0, 0.5002], ["C", 0.6667, 0.1667, 0.5002], ["C", 0.8333, 0.5, 0.5002], ["C", 0.0, 0.8333, 0.5002], ["C", 0.0, 0.3333, 0.5002], ["Si", 0.1667, 0.6667, 0.4568], ["Si", 0.3333, 0.0, 0.4568], ["Si", 0.1667, 0.1667, 0.4568], ["Si", 0.3333, 0.5, 0.4568], ["Si", 0.5, 0.8333, 0.4568], ["Si", 0.5, 0.3333, 0.4568], ["Si", 0.6667, 0.6667, 0.4568], ["Si", 0.8333, 0.0, 0.4568], ["Si", 0.6667, 0.1667, 0.4568], ["Si", 0.8333, 0.5, 0.4568], ["Si", 0.0, 0.8333, 0.4568], ["Si", 0.0, 0.3333, 0.4568], ["C", 1.0, 0.5, 0.4424], ["C", 0.1667, 0.8333, 0.4424], ["C", 0.0, 0.0, 0.4424], ["C", 0.1667, 0.3333, 0.4424], ["C", 0.3333, 0.6667, 0.4424], ["C", 0.3333, 0.1667, 0.4424], ["C", 0.5, 0.5, 0.4424], ["C", 0.6667, 0.8333, 0.4424], ["C", 0.5, 1.0, 0.4424], ["C", 0.6667, 0.3333, 0.4424], ["C", 0.8333, 0.6667, 0.4424], ["C", 0.8333, 0.1667, 0.4424], ["Si", 1.0, 0.5, 0.3989], ["Si", 0.1667, 0.8333, 0.3989], ["Si", 0.0, 0.0, 0.3989], ["Si", 0.1667, 0.3333, 0.3989], ["Si", 0.3333, 0.6667, 0.3989], ["Si", 0.3333, 0.1667, 0.3989], ["Si", 0.5, 0.5, 0.3989], ["Si", 0.6667, 0.8333, 0.3989], ["Si", 0.5, 1.0, 0.3989], ["Si", 0.6667, 0.3333, 0.3989], ["Si", 0.8333, 0.6667, 0.3989], ["Si", 0.8333, 0.1667, 0.3989], ["C", 0.1667, 0.6667, 0.3843], ["C", 0.3333, 0.0, 0.3843], ["C", 0.1667, 0.1667, 0.3843], ["C", 0.3333, 0.5, 0.3843], ["C", 0.5, 0.8333, 0.3843], ["C", 0.5, 0.3333, 0.3843], ["C", 0.6667, 0.6667, 0.3843], ["C", 0.8333, 0.0, 0.3843], ["C", 0.6667, 0.1667, 0.3843], ["C", 0.8333, 0.5, 0.3843], ["C", 0.0, 0.8333, 0.3843], ["C", 0.0, 0.3333, 0.3843], ["H", 0.1667, 0.6667, 0.3597], ["H", 0.3333, 0.0, 0.3597], ["H", 0.1667, 0.1667, 0.3597], ["H", 0.3333, 0.5, 0.3597], ["H", 0.5, 0.8333, 0.3597], ["H", 0.5, 0.3333, 0.3597], ["H", 0.6667, 0.6667, 0.3597], ["H", 0.8333, 0.0, 0.3597], ["H", 0.6667, 0.1667, 0.3597], ["H", 0.8333, 0.5, 0.3597], ["H", 0.0, 0.8333, 0.3597], ["H", 0.0, 0.3333, 0.3597], ["Si", 0.9983, 0.5019, 0.0018], ["Si", 0.1617, 0.8336, 0.9995], ["Si", 0.9993, 0.0022, 0.9995], ["Si", 0.1643, 0.3361, 0.9988], ["Si", 0.3325, 0.6681, 0.0006], ["Si", 0.3309, 0.1661, 0.9996], ["Si", 0.5005, 0.5014, 0.9991], ["Si", 0.6649, 0.8351, 0.0002], ["Si", 0.4954, 0.9964, 0.0001], ["Si", 0.6606, 0.3285, 0.9985], ["Si", 0.8308, 0.6687, 0.0027], ["Si", 0.834, 0.1723, 0.9984], ["C", 0.1654, 0.669, 0.0143], ["C", 0.3301, 0.9987, 0.014], ["C", 0.1657, 0.1693, 0.0137], ["C", 0.3329, 0.5007, 0.0134], ["C", 0.4987, 0.8337, 0.0149], ["C", 0.4977, 0.3333, 0.0135], ["C", 0.6645, 0.6684, 0.0152], ["C", 0.8327, 0.0033, 0.013], ["C", 0.6638, 0.1645, 0.0135], ["C", 0.8286, 0.4982, 0.014], ["C", 0.9985, 0.8353, 0.015], ["C", 0.9991, 0.3358, 0.0148], ["Si", 0.1667, 0.6674, 0.058], ["Si", 0.3325, 0.9994, 0.0577], ["Si", 0.1666, 0.1674, 0.0574], ["Si", 0.3332, 0.4997, 0.0574], ["Si", 0.5, 0.8335, 0.0581], ["Si", 0.4995, 0.3332, 0.0574], ["Si", 0.666, 0.6669, 0.0582], ["Si", 0.8333, 0.0009, 0.0572], ["Si", 0.6662, 0.1661, 0.0574], ["Si", 0.8318, 0.4987, 0.0579], ["Si", 0.0002, 0.8341, 0.0581], ["Si", 0.9998, 0.3334, 0.0579], ["C", 0.1667, 0.5, 0.0723], ["C", 0.3333, 0.8333, 0.0723], ["C", 0.1667, 1.0, 0.0723], ["C", 0.3333, 0.3333, 0.0723], ["C", 0.5, 0.6667, 0.0723], ["C", 0.5, 0.1667, 0.0723], ["C", 0.6667, 0.5, 0.0723], ["C", 0.8333, 0.8333, 0.0723], ["C", 0.6667, 1.0, 0.0723], ["C", 0.8333, 0.3333, 0.0723], ["C", 0.0, 0.6667, 0.0723], ["C", 0.0, 0.1667, 0.0723], ["Si", 0.1667, 0.5, 0.1159], ["Si", 0.3333, 0.8333, 0.1159], ["Si", 0.1667, 1.0, 0.1159], ["Si", 0.3333, 0.3333, 0.1159], ["Si", 0.5, 0.6667, 0.1159], ["Si", 0.5, 0.1667, 0.1159], ["Si", 0.6667, 0.5, 0.1159], ["Si", 0.8333, 0.8333, 0.1159], ["Si", 0.6667, 1.0, 0.1159], ["Si", 0.8333, 0.3333, 0.1159], ["Si", 0.0, 0.6667, 0.1159], ["Si", 0.0, 0.1667, 0.1159], ["C", 0.1667, 0.6667, 0.1304], ["C", 0.3333, 0.0, 0.1304], ["C", 0.1667, 0.1667, 0.1304], ["C", 0.3333, 0.5, 0.1304], ["C", 0.5, 0.8333, 0.1304], ["C", 0.5, 0.3333, 0.1304], ["C", 0.6667, 0.6667, 0.1304], ["C", 0.8333, 0.0, 0.1304], ["C", 0.6667, 0.1667, 0.1304], ["C", 0.8333, 0.5, 0.1304], ["C", 0.0, 0.8333, 0.1304], ["C", 0.0, 0.3333, 0.1304], ["Si", 0.1667, 0.6667, 0.1738], ["Si", 0.3333, 0.0, 0.1738], ["Si", 0.1667, 0.1667, 0.1738], ["Si", 0.3333, 0.5, 0.1738], ["Si", 0.5, 0.8333, 0.1738], ["Si", 0.5, 0.3333, 0.1738], ["Si", 0.6667, 0.6667, 0.1738], ["Si", 0.8333, 0.0, 0.1738], ["Si", 0.6667, 0.1667, 0.1738], ["Si", 0.8333, 0.5, 0.1738], ["Si", 0.0, 0.8333, 0.1738], ["Si", 0.0, 0.3333, 0.1738], ["C", 1.0, 0.5, 0.1882], ["C", 0.1667, 0.8333, 0.1882], ["C", 0.0, 0.0, 0.1882], ["C", 0.1667, 0.3333, 0.1882], ["C", 0.3333, 0.6667, 0.1882], ["C", 0.3333, 0.1667, 0.1882], ["C", 0.5, 0.5, 0.1882], ["C", 0.6667, 0.8333, 0.1882], ["C", 0.5, 1.0, 0.1882], ["C", 0.6667, 0.3333, 0.1882], ["C", 0.8333, 0.6667, 0.1882], ["C", 0.8333, 0.1667, 0.1882], ["Si", 1.0, 0.5, 0.2318], ["Si", 0.1667, 0.8333, 0.2318], ["Si", 0.0, 0.0, 0.2318], ["Si", 0.1667, 0.3333, 0.2318], ["Si", 0.3333, 0.6667, 0.2318], ["Si", 0.3333, 0.1667, 0.2318], ["Si", 0.5, 0.5, 0.2318], ["Si", 0.6667, 0.8333, 0.2318], ["Si", 0.5, 1.0, 0.2318], ["Si", 0.6667, 0.3333, 0.2318], ["Si", 0.8333, 0.6667, 0.2318], ["Si", 0.8333, 0.1667, 0.2318], ["C", 0.1667, 0.6667, 0.2463], ["C", 0.3333, 0.0, 0.2463], ["C", 0.1667, 0.1667, 0.2463], ["C", 0.3333, 0.5, 0.2463], ["C", 0.5, 0.8333, 0.2463], ["C", 0.5, 0.3333, 0.2463], ["C", 0.6667, 0.6667, 0.2463], ["C", 0.8333, 0.0, 0.2463], ["C", 0.6667, 0.1667, 0.2463], ["C", 0.8333, 0.5, 0.2463], ["C", 0.0, 0.8333, 0.2463], ["C", 0.0, 0.3333, 0.2463], ["H", 0.1667, 0.6667, 0.2709], ["H", 0.3333, 0.0, 0.2709], ["H", 0.1667, 0.1667, 0.2709], ["H", 0.3333, 0.5, 0.2709], ["H", 0.5, 0.8333, 0.2709], ["H", 0.5, 0.3333, 0.2709], ["H", 0.6667, 0.6667, 0.2709], ["H", 0.8333, 0.0, 0.2709], ["H", 0.6667, 0.1667, 0.2709], ["H", 0.8333, 0.5, 0.2709], ["H", 0.0, 0.8333, 0.2709], ["H", 0.0, 0.3333, 0.2709], ["O", 0.662, 0.1691, 0.7198], ["O", 0.0666, 0.8262, 0.9035], ["Hf", 0.6532, 0.4427, 0.8129], ["Hf", 0.0569, 0.9932, 0.8053], ["O", 0.8446, 0.0668, 0.8531], ["Hf", 0.8538, 0.742, 0.8691], ["O", 0.1523, 0.3438, 0.9614], ["O", 0.9697, 0.5083, 0.9055], ["O", 0.3347, 0.5388, 0.8319], ["O", 0.3486, 0.0078, 0.8498], ["O", 0.8097, 0.4979, 0.7799], ["O", 0.8684, 0.0488, 0.7285], ["O", 0.8526, 0.5263, 0.7236], ["O", 0.83, 0.1569, 0.6682], ["Ti", 0.4942, 0.1515, 0.6985], ["O", 0.9988, 0.5117, 0.9633], ["O", 0.6362, 0.8334, 0.6728], ["O", 0.0843, 0.3723, 0.7241], ["O", 0.9322, 0.7906, 0.7877], ["O", 0.8303, 0.2501, 0.7691], ["Ti", 0.429, 0.7159, 0.7004], ["Hf", 0.548, 0.1546, 0.9287], ["O", 0.1388, 0.141, 0.8989], ["Hf", 0.3322, 0.8294, 0.7546], ["Hf", 0.6662, 0.6755, 0.9359], ["O", 0.0408, 0.8571, 0.8458], ["O", 0.1594, 0.4163, 0.8958], ["O", 0.1625, 0.1628, 0.8397], ["Hf", 0.3367, 0.2102, 0.8685], ["O", 0.4826, 0.7798, 0.857], ["Hf", 0.9706, 0.6555, 0.9342], ["O", 0.327, 0.1503, 0.9619], ["O", 0.1554, 0.8279, 0.6692], ["O", 0.4839, 0.9814, 0.9616], ["O", 0.6573, 0.331, 0.6674], ["Hf", 0.716, 0.0259, 0.7015], ["Hf", 0.0371, 0.1942, 0.7533], ["O", 0.3281, 0.6552, 0.6651], ["O", 0.6568, 0.8264, 0.9624], ["O", 0.7948, 0.8529, 0.9019], ["Ti", 0.2322, 0.3868, 0.7044], ["O", 0.6526, 0.2824, 0.8942], ["Hf", 0.5256, 0.7138, 0.8159], ["Hf", 0.8234, 0.1674, 0.8119], ["O", 0.7135, 0.7761, 0.8454], ["O", 0.5567, 0.3281, 0.7219], ["Hf", 0.6721, 0.4908, 0.693], ["O", 0.5075, 0.695, 0.9113], ["Hf", 0.3491, 0.5655, 0.8791], ["O", 0.0436, 0.8072, 0.7272], ["O", 0.1271, 0.0624, 0.7644], ["O", 0.5797, 0.987, 0.9087], ["Hf", 0.0062, 0.3565, 0.9345], ["Hf", 0.8319, 0.3769, 0.8711], ["Hf", 0.4929, 0.0952, 0.8147], ["O", 0.2945, 0.7555, 0.9042], ["Ti", 0.9557, 0.6745, 0.7631], ["O", 0.4072, 0.4155, 0.8796], ["Hf", 0.1559, 0.0099, 0.7055], ["O", 0.7938, 0.5386, 0.8496], ["O", 0.1421, 0.8291, 0.961], ["O", 0.1159, 0.3596, 0.7848], ["O", 0.3391, 0.1498, 0.6709], ["O", 0.1753, 0.3372, 0.6656], ["O", 0.344, 0.9695, 0.7852], ["O", 0.3582, 0.0965, 0.9063], ["O", 0.516, 0.02, 0.6698], ["O", 0.6153, 0.9936, 0.8117], ["Hf", 0.2053, 0.8213, 0.8684], ["O", 0.5208, 0.5159, 0.9617], ["O", 0.7132, 0.2615, 0.8322], ["O", 0.0122, 0.0034, 0.9619], ["O", 0.5832, 0.573, 0.8015], ["O", 0.3437, 0.0128, 0.7211], ["O", 0.3376, 0.6828, 0.9629], ["O", 0.6472, 0.3085, 0.961], ["O", 0.2417, 0.6982, 0.7168], ["O", 0.0041, 0.5013, 0.6665], ["O", 0.8884, 0.2347, 0.8977], ["O", 0.375, 0.7073, 0.7852], ["Hf", 0.1735, 0.5404, 0.8062], ["Ti", 0.7248, 0.3232, 0.7515], ["O", 0.8482, 0.1997, 0.9611], ["O", 0.8451, 0.6509, 0.669], ["O", 0.1556, 0.6535, 0.8436], ["Hf", 0.0415, 0.2248, 0.87], ["Hf", 0.0497, 0.6513, 0.6967], ["Hf", 0.6772, 0.9146, 0.8778], ["O", 0.9903, 0.3485, 0.8393], ["O", 0.5182, 0.8716, 0.7283], ["O", 0.7876, 0.6139, 0.909], ["O", 0.1186, 0.6658, 0.7743], ["Hf", 0.1633, 0.0248, 0.9328], ["O", 0.0247, 0.9974, 0.6703], ["O", 0.8305, 0.674, 0.9645], ["O", 0.5189, 0.4985, 0.6683], ["Ti", 0.439, 0.8115, 0.9326], ["O", 0.4061, 0.5583, 0.7182], ["O", 0.198, 0.2119, 0.7195], ["O", 0.5821, 0.2601, 0.7805], ["O", 0.9252, 0.0652, 0.7946], ["O", 0.4732, 0.2739, 0.8322]]}, "definitions": "The barrier for holes is the channel's valence edge less the insulator's, and that for electrons is the insulator's conduction edge less the channel's. By our own rule, the glass's valence edge passes over one filled level for every 20 anions, which in oxides usually puts it 0.2 to 0.7 eV under the highest, and with nitrogen can put it further. Its conduction edge passes over up to as many empty levels that are spread over fewer than ten atoms.", "run_times": ["r²SCAN and HSE06 on the channel's crystal (8 atoms): 8 s on 16 vCPUs (Intel Xeon).", "melt, quench and vibrations of the glass with PET-MAD, 6 runs (105 atoms): 1,038 to 2,885 s each on 4 vCPUs (AMD EPYC, Intel Xeon).", "r²SCAN relaxation of the glass in the DFT code, 6 runs (105 atoms): 262 to 854 s each on 16 vCPUs (AMD EPYC, Intel Xeon).", "levels of the glass in the DFT code, once with HSE06 and twice with dielectric-dependent PBE0, 6 runs (105 atoms): 416 to 771 s each on 16 vCPUs (AMD EPYC, Intel Xeon).", "melt and quench of the insulator on the channel with PET-MAD, 10 runs (270 atoms): 1,219 to 1,654 s each on 16 vCPUs (AMD EPYC).", "r²SCAN relaxation of the stack in the DFT code, 10 runs (366 atoms): 202 to 742 s each on 16 vCPUs (AMD EPYC, Intel Xeon)."]}